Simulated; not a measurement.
{"formula": "Co2NbGa", "space_group": "Fm-3m", "property": "orbital make-up of the electronic states", "method": {"name": "r²SCAN, with Löwdin's projections of the states", "program": "our DFT code", "known_error": "In our tests on 61 crystals, our DFT code and VASP agreed within 0.05 eV on a centre and 1 point on a share nine times in ten, but another choice of orbitals often changes a share by 10 to 60% of itself, and typically moves a centre by 0.1 eV, or by 0.3 for an early metal's d and 0.7 for a metal's p."}, "notes": ["Our DFT code projects the states on free atoms' orbitals, made orthogonal by Löwdin's method, and our own script averages over energy, so counts and shares are approximate.", "A shell's centre is the mean energy of the middle 80% of its filled states, over all its element's atoms, and its marks are the means around their 10% and 90% points. Its count includes its share of the bonds, so a formally empty shell has one too.", "Energies are from the Fermi level, and states are counted down to −12 eV, or −17 for Nb 4d, Ga 4s and Ga 4p. A shell may have gaps between its marks, so its centre is a mean and needn't be a level. Weight in a distant band can pull a mark far out, and the centre too.", "Densities of states are of both spins, and are converged to about 5%, except beside narrow peaks and in dips. Those at the Fermi level are averaged over about 0.1 eV, so beside a steep edge they take in its tail.", "The rest of the states lies in shells that aren't named, such as most elements' outer s, or in no orbital, as between the atoms. Most metals' empty p shells aren't projected on, so their neighbours' counts and shares take in part of that weight.", "The remaining notes are on the crystal's structure and ground state.", "r²SCAN can give a metal moments that are too large, or that the real one lacks, and can choose the wrong order."], "values": {"filled_shells": {"Co 3d": {"electrons_per_atom": 7.8, "centre_eV": -2.16, "lower_mark_eV": -3.9, "upper_mark_eV": -0.8}, "Nb 4d": {"electrons_per_atom": 4.3, "centre_eV": -3.05, "lower_mark_eV": -5.8, "upper_mark_eV": -0.9}, "Ga 4s": {"electrons_per_atom": 1.1, "centre_eV": -7.78, "lower_mark_eV": -9.1, "upper_mark_eV": -3.7}, "Ga 4p": {"electrons_per_atom": 2.6, "centre_eV": -3.62, "lower_mark_eV": -5.8, "upper_mark_eV": -1.0}}, "states_at_the_fermi_level_per_eV_per_atom": 0.2, "mean_states_per_eV_per_atom_in_ranges_from_the_fermi_level": {"−1.5 to 0 eV": 1.01, "−0.3 to 0 eV": 0.3, "0 to 0.3 eV": 0.15, "0 to 1.5 eV": 0.54}, "shares_at_the_fermi_level_percent": {"Co 3d": 41, "Nb 4d": 41, "Ga 4p": 12, "Ga 4s": 1, "the rest": 5}, "states_at_the_fermi_level_per_eV_per_atom_of_its_element": {"Co 3d": 0.16, "Nb 4d": 0.32, "Ga 4s": 0.004, "Ga 4p": 0.097}}, "structure": {"cell": {"a": 5.924}, "sites": [["Co", "8c", 0.25, 0.25, 0.25], ["Nb", "4a", 0, 0, 0], ["Ga", "4b", 0.5, 0.5, 0.5]], "relaxed_in": "r²SCAN", "starting_structure": "a measured one from the Crystallography Open Database"}, "ground_state": {"method": "r²SCAN", "program": "our DFT code", "energy_above_hull_meV_per_atom": 0, "magnetic_order": "ferromagnetic"}, "notes_on_the_results": {"notes": ["Within 1.5 eV of the Fermi level the density of states, per eV and atom and averaged over about 0.1 eV, is highest (2.11) at +1.40 eV. Within 1.5 eV of the Fermi level it is lowest (0.12) at +0.40 eV."]}, "run_times": {"this_property": ["Our DFT code, r²SCAN single point with density of states (4 atoms, 10×10×10 k-mesh, 19×19×19 k-mesh for the density of states, spin-polarised): 15 s on 4 vCPUs (AMD EPYC)."]}}